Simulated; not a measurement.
{"formula": "CsCuS4", "space_group": "P2_12_12_1", "property": "point defect", "of": {"defect": "P on S's site", "site": ["S", "4a", 0.1506, 0.3597, 0.8486]}, "method": {"name": "r²SCAN+rVV10 supercell at one k-point, searched from several starting structures in PBEsol, corrected for its size, and set against HSE06's band edges", "program": "VASP 6.6.1, with our DFT code for the band edges and the permittivity, and pydefect 0.10.1 for the correction", "known_error": "Twenty-four acceptors' levels were 0.26 eV from measured ones on average, and mostly too deep; formation energies were 0.5 eV off for Schottky and Frenkel pairs, nearly all in halides, and a like calculation of neutral oxygen vacancies was 0.8 eV off."}, "notes": ["The remaining notes are on the crystal's structure and ground state.", "r²SCAN+rVV10 puts Cu's and Ag's filled d levels too high, so such a compound's gap is typically 0.6 to 1.1 eV too narrow, and can close."], "caution": "Some of these results are doubtful; see the notes after them.", "values": {"host_band_gap_eV": 2.85, "stable_charges": [1, 0, -1], "transition_levels": [{"charges": "+1/0", "above_valence_band_eV": 0.71, "below_conduction_band_eV": 2.13}, {"charges": "0/-1", "above_valence_band_eV": 1.53, "below_conduction_band_eV": 1.32}], "formation_energy_with_fermi_level_at_valence_band_top_eV": {"+1": 1.3, "0": 2.01, "-1": 3.54}, "formation_energy_with_fermi_level_in_mid_gap_eV": 2.01, "growth_for_these_energies": {"favours_the_defect": "most", "chemical_potentials_from_elements_at_0_K_eV": {"P": -1.97, "S": -0.05}, "in_equilibrium_with": ["solid Cs₂S₅ from the Materials Project", "solid CuS₂ from the Materials Project", "solid CsCu₃S₃ from Alexandria", "solid Cs₃PS₄ from OQMD"]}, "unpaired_electrons": {"+1": 0, "0": 1, "-1": 0}, "capture_of_a_carrier": {"charge_before": -1, "captures": "hole", "zero_phonon_line_eV": 1.53, "relaxation_energy_eV": 0.31, "mean_phonon_energy_meV": 28, "huang_rhys_factor": 11.2, "classical_barrier_to_nonradiative_capture_eV": 1.2, "emission_peak_if_radiative_eV": 1.22, "emission_width_at_300_K_eV": 0.31}}, "structure": {"cell": {"a": 5.208, "b": 8.713, "c": 13.472}, "sites": [["Cs", "4a", 0.1633, 0.0713, 0.3353], ["Cu", "4a", 0.0338, 0.1423, 0.0623], ["S", "4a", 0.0682, 0.568, 0.9239], ["S", "4a", 0.1212, 0.706, 0.5926], ["S", "4a", 0.1506, 0.3597, 0.8486], ["S", "4a", 0.1818, 0.9007, 0.0963]], "relaxed_in": "r²SCAN+rVV10", "starting_structure": "a measured one from the Crystallography Open Database"}, "ground_state": {"method": "r²SCAN+rVV10", "program": "our DFT code", "energy_above_hull_meV_per_atom": 5, "magnetic_order": "none"}, "notes_on_the_results": {"notes": ["Charges from +1 to −1 were calculated, in a supercell of 48 atoms whose images lie 10.2 Å apart. There, at one mean-value k-point, away from Γ, VASP relaxed eleven defect structures with PBEsol, and then, with r²SCAN+rVV10, the best at each charge that the defect held. A relaxation stops, often at its first step in the second functional, once it is predicted to gain under 4 meV more in the first or 8 meV in the second, and that gain is counted. One that runs out of steps may have up to 50 meV left. The size correction (after Kumagai and Oba) uses a static permittivity of 5.4 to 8.6 by axis. Of three sites it is on the one that is lowest at a charge of −1, by 0.87 and 1.14 eV in PBEsol. Its other charges were started only there, and on another site its levels may differ. Of the four sites that S has, only three were calculated.", "Aligned by the mean electrostatic potential, HSE06's valence-band top lies 0.55 eV below r²SCAN+rVV10's, and its conduction-band bottom 0.31 eV above r²SCAN+rVV10's, whose gap is 1.99 eV with the supercell's settings. Unless it is said below, a deep level stays put while those edges move, so its depth changes by that edge's shift.", "At a charge of −1, it has 2 S at 2.14 Å and 1 Cu at 2.27 Å, where S had 2 S at 2.11 Å and 1 Cu at 2.33 Å. At a charge of 0, with one unpaired electron and 49% of the atoms' spin on one P and one Cu, it has 2 S at 2.08 to 2.12 Å and 1 Cu at 2.27 Å, where S had 2 S at 2.11 Å and 1 Cu at 2.33 Å. At a charge of +1, it has 2 S at 2.03 to 2.08 Å and 1 Cu at 2.25 Å, where S had 2 S at 2.11 Å and 1 Cu at 2.33 Å.", "These energies put the crystal 5 meV per atom above its competing phases of other formulas, which is within the functional's error, so it is taken as level with them, which narrows the chemical potentials' range or fixes them.", "At a charge of −1 the defect can capture a hole from the valence-band top, which frees 1.53 eV. The atoms then move, by 3.1 amu^½ Å in mass-weighted distance, and give 0.31 eV to phonons, so the emission peaks at 1.22 eV. Of that relaxation, 0.08 eV is the correction for the cell's size, mostly for the ions' polarisation beyond it. The motion and its forces are only those within the cell. By the forces that set off that motion, the phonons' mean energy is 28 meV, and so the Huang–Rhys factor is 11. That makes the band 0.22 eV wide at half its height in the cold, and 0.31 eV at 300 K. The two states' parabolas cross 1.2 eV up, which is the classical barrier to capture without light. Any error in HSE06's gap passes into these energies. Stiff modes rule the phonons' mean energy, so the Huang–Rhys factor is a lower bound. In our tests in GaN, this method's emission peaks were 0.15 to 0.9 eV too low.", "Only the nearest neighbours are listed, so longer bonds may be left out. HSE06 often makes so wide a gap too narrow, by a few tenths of an eV or, in the widest, by over 2 eV, so levels may lie further from one edge or both than is given, and one just inside the true gap may be missed. The edges' error also passes into the formation energies of charged states, and of those with a shallow or localised carrier."]}, "run_times": {"this_property": ["Our DFT code, r²SCAN single point (24 atoms, 16 k-points): 16 s on 4 vCPUs (AMD EPYC).", "Our DFT code, r²SCAN single point (24 atoms, 60 k-points): 18 s on 16 vCPUs (AMD EPYC).", "Our DFT code, r²SCAN single point with band energies, 3 runs (24 atoms, 16 k-points): from 12 s (bands at 19 k-points) to 35 s (bands at 48 k-points) on 16 vCPUs (AMD EPYC), summing to 64 s.", "Our DFT code, HSE06 single point with band energies (24 atoms, 20 k-points, bands at 3 k-points): 5.0 min on 32 vCPUs (Intel Xeon).", "Our DFT code, r²SCAN single point with band energies (24 atoms, 54 k-points, bands at 4 k-points): 11 s on 16 vCPUs (AMD EPYC).", "Our DFT code, r²SCAN DFPT Γ-point phonons, permittivity and Born charges with their ground state (24 atoms, 30 k-points, further k-points of its own for the field's response): 2.4 min on 16 vCPUs (AMD EPYC).", "pydefect, finite-size charge corrections, 11 runs: 2 to 3 s each on 4 vCPUs, summing to 27 s.", "Its runs, timed or not, include those on the perfect crystal, and any on an element, but not those behind its hull of competing phases."]}}